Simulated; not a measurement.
{"series": "Scattering at Ru(10-10), ending in Ru that lies 0.78 Å above the next layer, with adsorbed oxygen", "what_changes": "its amount", "about": "These values are gathered from the members' own records, and the series may have further members that aren't given here. A pair of members is compared in the methods that have both. The methods disagree on it if two put it in opposite orders, each by more than any stated margin, and it's otherwise too close to tell if one is within that margin. Signs are counted likewise. A percentage is null where the mean size is within the margin. Agreement between methods doesn't show that they're right.", "quantities": [{"quantity": "drift_lost", "methods_and_checks": ["Plane-wave PAW DFT in the DFT code gave the probabilities with which the face reflects each Bloch state at the Fermi level of a half-infinite crystal into each other one. Boltzmann's equation then gave what that costs a current along the face, with the crystal's own band velocities and one mean free path for all states. Nothing is fitted. Structures were relaxed in r²SCAN (with rVV10 under a sheet), in cells about 1 nm wide, but for steps and ordered layers. A learned potential first relaxed any defects and roughness, and annealed or melted any cover that was laid at random, which may have ordered. All methods share those structures. Faces and their endings were chosen by their geometry, and not by their energies. drift_lost is 0 for a face that keeps every electron's velocity along it, and 1 for a diffuse one, and it passes 1 where electrons are turned back. One minus it is the specularity that gives a thick film the same resistivity under Fuchs' boundary condition on this crystal's own Fermi surface. That isn't the one that the free-electron formula would fit, nor the share that keeps its wavevector. The added resistivity times the thickness is for one such face on a film that is much thicker than the mean free path, and doesn't depend on that path. Both are means over the current's directions in the face, unless one is named. A point defect's cross-section is the rise in drift_lost over the flat bare face's, times the area for each defect. The atoms are frozen. Left out are roughness on scales beyond the cell, any conduction by surface states or by a covering layer itself, collisions while an electron lingers at the face, and a thin film's own quantised bands. This method missed its lab check. The main method differed from 14 measured rises in resistivity of thin single-crystal films, of 6 elemental metals, by a factor of 1.8 on average (all too low), with a guessed roughness or cover and the other face diffuse. In the one magnet it was over fourfold too low. It differed from 12 measured effects of covering or roughening a face by a factor of 2.0 on average, and on differences between one metal's covers did hardly better than predicting none. Nearly all of those measurements are from one laboratory. No compound has a firm check. Earlier calculations of scattering at faces missed too. For adsorbates in eight small cells, a cutoff of 570 eV, a thicker slab and a denser self-consistent mesh each moved drift_lost by at most 1.5%, four times the summed k-points by at most 3% (but one bare face's by 7%), and a deeper and finer relaxation by at most 6%. Cells 1.5 times as wide moved it by at most 3% for four rough faces and by +13% for an oxidised one, and raised four lone adsorbates' cross-sections by 0 to 23%. A smearing of 0.2 eV can itself change a face's reflections. Quantum wave packets, in tight-binding models fitted to DFT, were run on wide unrelaxed films 4 to 10 nm thick, with a lifetime of 15 fs. Their rise over the bulk's resistivity was the following multiple of this model's for the same finite film: 1.07 to 1.4 for rough Cu(111) and Cu(100), 1.4 to 1.6 for rough Rh(111), 1.6 to 2.4 for rough Mo(100), 0.8 to 0.9 for flat Cu(111), 1.2 to 1.3 for flat Rh(111), and 1.6 to 1.9 for flat Mo(100). On flat Cu(100) they gave a rise of 2 to 4%, where this model gives under 0.5%."], "members": [{"member": "flat and bare", "r²SCAN": 0.454, "PBEsol": 0.444, "LAK": 0.458}, {"member": "one adsorbed O in the cell", "note": "It has one in each 92 Å².", "r²SCAN": 0.663, "PBEsol": 0.655, "LAK": 0.669}, {"member": "about 4 O atoms on each nm², laid at random and annealed", "r²SCAN": 0.832, "PBEsol": 0.831, "LAK": 0.833}, {"member": "about 8 O atoms on each nm², laid at random and annealed", "note": "The two samples have the same energy within 5 meV, and are probably one ordered structure, so their mean isn't one over disorder.", "r²SCAN": 0.798, "PBEsol": 0.798, "LAK": 0.797}, {"member": "about 16 O atoms on each nm², laid at random and annealed", "note": "Its two samples' drift_lost differs by 0.08.", "r²SCAN": 0.775, "PBEsol": 0.774, "LAK": 0.777}], "agreement": {"margin": 0.02, "all methods": {"on_each_member's_sign": {"agree": 5, "disagree": 0}, "on_each_pair's_order": {"agree": 9, "disagree": 0, "too_close_to_tell": 1}}, "PBEsol against r²SCAN": {"on_each_member's_sign": {"agree": 5, "disagree": 0}, "on_each_pair's_order": {"agree": 10, "disagree": 0}, "mean_difference": -0.004, "mean_absolute_difference_as_percent_of_the_mean_size": 0.6, "mean_absolute_difference_in_changes_between_members_as_percent_of_their_mean_size": 3.0}, "LAK against r²SCAN": {"on_each_member's_sign": {"agree": 5, "disagree": 0}, "on_each_pair's_order": {"agree": 9, "disagree": 0, "too_close_to_tell": 1}, "mean_difference": 0.0024, "mean_absolute_difference_as_percent_of_the_mean_size": 0.4, "mean_absolute_difference_in_changes_between_members_as_percent_of_their_mean_size": 1.9}}}]}